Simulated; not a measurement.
{"formula": "Sc8NSe4S3", "space_group": "R-3m", "property": "orbital make-up of the electronic states", "method": {"name": "r²SCAN, with Löwdin's projections of the states", "program": "our DFT code", "known_error": "In our tests on 61 crystals, our DFT code and VASP agreed within 0.05 eV on a centre and 1 point on a share nine times in ten, but another choice of orbitals often changes a share by 10 to 60% of itself, and typically moves a centre by 0.1 eV, or by 0.3 for an early metal's d and 0.7 for a metal's p."}, "notes": ["Our DFT code projects the states on free atoms' orbitals, made orthogonal by Löwdin's method, and our own script averages over energy, so counts and shares are approximate.", "A shell's centre is the mean energy of the middle 80% of its filled states, over all its element's atoms, and its marks are the means around their 10% and 90% points. Its count includes its share of the bonds, so a formally empty shell has one too.", "What a shell has below the lowest energy that is counted, as in the 2s bands of N, O and F, is left out, so its count can be short.", "Energies are from the Fermi level, and states are counted down to −12 eV. A shell may have gaps between its marks, so its centre is a mean and needn't be a level. Weight in a distant band can pull a mark far out, and the centre too.", "Densities of states are of both spins, and are converged to about 5%, except beside narrow peaks and in dips. Those at the Fermi level are averaged over about 0.1 eV, so beside a steep edge they take in its tail.", "The rest of the states lies in shells that aren't named, such as most elements' outer s, or in no orbital, as between the atoms. Most metals' empty p shells aren't projected on, so their neighbours' counts and shares take in part of that weight.", "The d shell of Sc is wide enough to take in part of the neighbours' states, so its weight in the filled states and at the Fermi level can be too high.", "These states are calculated without spin–orbit coupling, which would split Se 4p."], "values": {"filled_shells": {"Sc 3d": {"electrons_per_atom": 1.8, "centre_eV": -3.1, "lower_mark_eV": -6.2, "upper_mark_eV": -0.3}, "N 2p": {"electrons_per_atom": 4.3, "centre_eV": -4.48, "lower_mark_eV": -5.4, "upper_mark_eV": -4.1}, "Se 4p": {"electrons_per_atom": 4.8, "centre_eV": -4.65, "lower_mark_eV": -6.4, "upper_mark_eV": -3.0}, "S 3p": {"electrons_per_atom": 4.7, "centre_eV": -5.81, "lower_mark_eV": -7.0, "upper_mark_eV": -4.4}}, "states_at_the_fermi_level_per_eV_per_atom": 0.44, "mean_states_per_eV_per_atom_in_ranges_from_the_fermi_level": {"−1.5 to 0 eV": 0.28, "−0.3 to 0 eV": 0.37, "0 to 0.3 eV": 0.38, "0 to 1.5 eV": 0.79}, "shares_at_the_fermi_level_percent": {"Sc 3d": 87, "Se 4p": 5, "S 3p": 2, "N 2p": 1, "the rest": 6}, "states_at_the_fermi_level_per_eV_per_atom_of_its_element": {"Sc 3d": 0.77, "N 2p": 0.037, "Se 4p": 0.084, "S 3p": 0.036}}, "structure": {"cell": {"a": 7.38, "c": 18.51}, "sites": [["Sc", "6c", 0, 0, 0.2593], ["Sc", "18h", 0.1511, 0.8489, 0.069], ["N", "3a", 0, 0, 0], ["Se", "3b", 0, 0, 0.5], ["Se", "9d", 0.5, 0, 0.5], ["S", "9e", 0.5, 0, 0]], "relaxed_in": "r²SCAN", "starting_structure": "a calculated one from the Alexandria database"}, "ground_state": {"method": "r²SCAN", "program": "our DFT code", "energy_above_hull_meV_per_atom": 77, "magnetic_order": "none"}, "notes_on_the_results": {"notes": ["Within 1.5 eV of the Fermi level the density of states, per eV and atom and averaged over about 0.1 eV, is highest (1.48) at the upper end of that range. Within 1.5 eV of the Fermi level it is lowest (0.096) at the lower end of that range."]}, "run_times": {"this_property": ["Our DFT code, r²SCAN single point with density of states (16 atoms, 6×6×6 k-mesh, 11×11×11 k-mesh for the density of states): 31 s on 16 vCPUs (Intel Xeon)."]}}